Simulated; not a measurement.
{"formula": "FeSO4·H2O", "space_group": "C2/c", "property": "the elastic constants, and the bulk, shear and Young's moduli, in a hybrid", "method": {"name": "small strains in a hybrid, starting from the crystal as relaxed in PBE0", "program": "dft", "run_in": "PBE0", "as_run": ["The DFT code strained the relaxed crystal in PBE0. Its stresses aren't corrected for its coarse k-mesh, since we make no such correction for a magnetic insulator."], "by_quantity": ["bulk modulus: PBE0, Hill's mean"], "in_general": "The crystal is strained slightly along each independent direction, in the hybrid that relaxed it and its own magnetic order. Each cell's atoms are relaxed on a coarse k-mesh, and r²SCAN's change of stress on a fine one corrects for that, except in a magnetic or correlated insulator, or where a strain nearly closes r²SCAN's gap. The moduli are Hill's means at 0 K. The DFT code relaxes the crystal and each strained cell's atoms, and gives the stresses. Our own scripts combine them and fit the constants."}, "notes": ["The DFT code strained the relaxed crystal in PBE0. Its stresses aren't corrected for its coarse k-mesh, since we make no such correction for a magnetic insulator."], "structure": {"cell": {"a": 6.928, "b": 7.788, "c": 7.696, "beta": 115.37}, "sites": [["Fe", "4c", 0.25, 0.25, 0], ["H", "8f", 0.0875, 0.037, 0.7087], ["S", "4e", 0, 0.4156, 0.25], ["O", "4e", 0, 0.8896, 0.25], ["O", "8f", 0.0207, 0.3091, 0.1028], ["O", "8f", 0.192, 0.4726, 0.8389]], "relaxed_in": "PBE0", "starting_structure": "a measured one from the Crystallography Open Database"}, "values": {"bulk_modulus_in_GPa": 48, "shear_modulus_in_GPa": 25, "Young's_modulus_in_GPa": 65}, "notes_on_the_results": {"notes": ["Elastic constants in GPa (atoms relaxed under strains of about 1%, x along a and y in the plane of a and b): C₁₁ = 119, C₁₂ = 56.1, C₁₃ = 29.9, C₂₂ = 67.7, C₂₃ = 24.1, C₃₃ = 65.4, C₄₄ = 24.6, C₅₅ = 31.9, C₆₆ = 31.5, C₁₅ = −21.8, C₂₅ = −7.1, C₃₅ = −4.4, C₄₆ = 1.9.", "A polycrystal, by Hill's mean: bulk modulus 48.1 GPa, shear modulus 25.3 GPa, Young's modulus 64.5 GPa, Poisson's ratio 0.28."]}, "run_times": {"this_calculation": ["PBE0 relaxation in a fixed cell for the elastic constants, 9 runs (36 atoms, 20 k-points, spin-polarised): from 84 s (5 steps) to 4.1 min (7 steps) on 16 vCPUs, summing to 22 min."]}}